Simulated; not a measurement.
{"fragment": "SiH(CH3)3", "formula": "SiC3H10", "covered_by": "N(CH3)2*, 5 in the cell, or 4.5 a nm²", "face": "Mo(110)", "about": "Part of a network of reactions for the thermal atomic layer deposition of Mo on itself. The slab was cut from the crystal at rev-vdW-DF2's lattice (a = 3.149 Å), and is 6.7 Å thick, with its lowest 50% of atoms held. In rev-vdW-DF2's tests of this slab with Cl, CO and an adatom, a finer k-mesh than the energies' moved an energy of adsorption by up to 0.03 eV (1.5%), a wider cell (where the site was the same) by 0.02 eV (0.8%), and more held layers by 0.02 eV (0.9%), where the percentages are of those energies' mean size. ", "method": "Plane-wave PAW DFT in our DFT code. rev-vdW-DF2 made the structures and vibrations, from starts that learned potentials proposed, and r²SCAN+rVV10, optB88-vdW and RPBE are single points on those structures. optB88-vdW is close kin to rev-vdW-DF2, so their agreement shows little. RPBE has no dispersion, so it binds large fragments too weakly, to the slab and to each other. A star marks what is adsorbed. Energies are electronic, with no zero-point energy unless they say so. PET-MAD ran with D3 dispersion. The slab is Mo64, with its lowest 32 atoms held, in a cell of 1.12 nm² by 27.5 Å, with a dipole correction. Its k-mesh is 2×2 shifted for structures and 3×3 for energies, which are extrapolated from a Gaussian smearing of 0.2 eV. Each energy had a search for lower electronic states. rev-vdW-DF2's also tested for a magnet, and the other methods have spin only where it found one. In a bond or a structure the slab's atoms are marked (s) and the layer's (l), and z is from the slab's highest atom under the layer alone. Atoms count as bonded within 1.22 times the sum of their covalent radii plus 0.1 Å, and hollows of different stacking aren't told apart. Wavenumbers are with the slab held still, so by the reduced mass the stretch of a bond to one of its atoms is too low, by up to about half where that atom is much the lighter. The layer is held still too, so the stretch of a heavy atom's bond to one of its light atoms can be several times too low. The layer's copies are spectators, and whatever the equation names is added to them. Every structure has that same count, which stay whole on the slab but are arranged anew, and its energy is taken against the layer alone, as its own search arranged it, which needn't be the lowest way. What is added can squeeze the spectators into the rest of a small cell, which can cost more than on a wide face at this coverage. Only a metal atom that is added, bare or in a complex, may bond to spectators, and not if one of its ligands is their like. Any other bond to one counts as another species, and so as another step. Whether such a layer would form, or last at a process's temperature, isn't tested here.", "the_layer_alone_in_rev-vdW-DF2": {"copies_by_their_bonds": {"N to 2 Mo": 3, "H to 1 Mo; N to 2 Mo": 2}}, "known_errors": ["Against 9 binding energies of H, O and small molecules on Ru, Rh and Ir, derived from measurements, the mean absolute error was 0.33 eV (29% of the mean size) in rev-vdW-DF2, 0.49 (43%) in r²SCAN+rVV10, 0.33 (29%) in optB88-vdW and 0.29 (25%) in RPBE. In rev-vdW-DF2, all of them were too strong. RPBE's error is mostly that of NH₃ and two alkanes, which it binds too weakly or not at all. In rev-vdW-DF2, 7 differences between them of over 0.2 eV (0.61 on average) were 25% off, and 100% had the right sign. So rev-vdW-DF2 missed our pass mark (0.2 eV and 25%, with differences under 50% off and 85% right in sign). Trends between faces are barely tested. No measured case had a halogen, a precursor or a large ligand, or was on Mo or a compound.", "That check is of clean faces. Among spectators only two values were checked, water's binding among O on Ru and CO's barrier to burning among O on Rh (with 0.44 of a layer, against the measured 0.5), and the mean absolute error was 0.18 eV (20% of the mean size) in rev-vdW-DF2, 0.33 (37%) in r²SCAN+rVV10, 0.18 (21%) in optB88-vdW and 0.27 (30%) in RPBE. These are too few for a pass.", "A lower arrangement may exist. A fragment that is no step's reactant has seldom had such a start.", "Of 161 random states and tops on covered faces, a search twice as long from another seed found one lower by over 0.1 eV for 29 (18%), by 1.12 eV at most, and only a higher one for 25. It found one for 1 of the 2 that had none.", "In 14 random cases with no spin in the narrower cells, VASP's r²SCAN+rVV10 gave the saddles' heights over their two ends within 0.008 eV of this program's on average (1.0% of their mean size), and 0.04 eV at worst."], "search": "The learned potential PET-MAD relaxed 56 starts, and then 32 changes to the lowest. The starts brought the free molecule down onto the layer or into a hole in it, or took its poses from the clean face, so a lower form may lie behind a barrier. Another learned potential relaxed the lowest again. DFT relaxed 5 of the proposed structures.", "reaction": "SiH(CH3)3(g) → SiH(CH3)3*", "its_energy_eV": {"covered": {"rev-vdW-DF2": -0.34, "r²SCAN+rVV10": -0.37, "optB88-vdW": -0.49, "RPBE": 0.21, "range": "0.70 eV, 199% of their mean size (0.15 eV without RPBE)", "signs": "differ, but only by RPBE's"}, "clean": {"rev-vdW-DF2": -0.42, "r²SCAN+rVV10": -0.55, "optB88-vdW": -0.48, "RPBE": 0.44}}, "rise_from_the_clean_face_eV": {"rev-vdW-DF2": 0.08, "r²SCAN+rVV10": 0.17, "optB88-vdW": 0.0, "RPBE": -0.23, "range": "0.40 eV, 333% of their mean size (0.17 eV without RPBE)", "signs": "differ, but only by RPBE's"}, "in_rev-vdW-DF2": {"bonded": "it lies clear of the slab", "bonded_on_the_clean_face": "no bond to the slab", "bonds_to_the_slab_Å": "none, and the nearest contact is 4.61 Å", "own_bonds_Å": {"C1–Si5": 1.88, "Si5–H6": 1.5, "Si5–C7": 1.88, "Si5–C11": 1.88}, "bader_charge_e": -0.01, "bader_charges_e": {"C1": -0.7, "Si5": 2.75, "C7": -0.7, "C11": -0.7}, "work_function_eV": {"the_layer_alone": 3.07, "with_it": 3.21}, "wavenumbers_cm-1": "32 37 42 51 67 85 149 170 192 201 207 240 601 605 605 663 692 694 825 828 846 887 888 1236 1237 1246 1401 1404 1405 1413 1415 1421 2117 2933 2937 2941 3003 3008 3008 3012 3014 3015", "to_the_nearest_spectators_Å": ["H12–H(l) 2.38", "H8–H(l) 2.54", "H8–H(l) 2.56"], "structure_Å": "C1 0.00 0.00 6.33; H2 -0.18 0.52 5.37; H3 -0.64 0.47 7.09; H4 1.05 0.17 6.62; Si5 -0.38 -1.84 6.18; H6 -0.20 -2.47 7.53; C7 0.82 -2.66 4.98; H8 0.72 -2.25 3.96; H9 0.64 -3.75 4.92; H10 1.86 -2.51 5.31; C11 -2.16 -2.08 5.63; H12 -2.35 -1.62 4.65; H13 -2.86 -1.64 6.35; H14 -2.41 -3.15 5.54; H(l) -1.83 -0.41 2.67; H(l) 3.09 -2.14 3.05; H(l) -1.35 -3.01 2.67"}, "doubts": ["Some of these results are doubtful; see the notes after them."], "notes_on_the_results": {"doubts": ["In rev-vdW-DF2 2 of 5 starts of SiH(CH3)3* on the clean face didn't stay as they were. The lowest of those became Si(CH3)3* + H*, 1.54 eV below the given state, which may be short-lived.", "On PET-MAD 35 of 112 starts of SiH(CH3)3* on the clean face broke up, so it may split as it lands. Its state is only the lowest that stayed whole."]}, "run_times": ["a search for a fragment's layers with the learned potential PET-MAD (136 atoms): 2,316 s on 16 vCPUs (AMD EPYC).", "anneals by molecular dynamics, and relaxations with a learned potential, and not DFT (109 atoms): 113 s on one shared H100.", "relaxations with a learned potential, and not DFT, 2 runs (109 to 123 atoms): 1 to 2 s each on one shared H100.", "rev-vdW-DF2 relaxation of a slab in our DFT code, 9 runs (109 to 123 atoms): 74 to 509 s each on 16 vCPUs (AMD EPYC, Intel Xeon).", "rev-vdW-DF2 single point on a slab in our DFT code, with a search for lower electronic states, 4 runs (109 to 123 atoms): 34 to 1,041 s each on 16 vCPUs (AMD EPYC, Intel Xeon).", "a search for a fragment's poses with the learned potential PET-MAD (78 atoms): 502 s on 16 vCPUs (Intel Xeon).", "a search for a fragment's poses among spectators with the learned potential PET-MAD (123 atoms): 637 s on 16 vCPUs (AMD EPYC).", "r²SCAN+rVV10 single point on a slab in our DFT code, with a search for lower electronic states, 2 runs (109 to 123 atoms): 282 to 398 s each on 16 vCPUs (AMD EPYC, Intel Xeon).", "optB88-vdW single point on a slab in our DFT code, with a search for lower electronic states, 2 runs (109 to 123 atoms): 78 to 107 s each on 16 vCPUs (AMD EPYC, Intel Xeon).", "RPBE single point on a slab in our DFT code, with a search for lower electronic states, 2 runs (109 to 123 atoms): 77 to 119 s each on 16 vCPUs (AMD EPYC, Intel Xeon).", "rev-vdW-DF2 force constants of an adsorbate by finite differences in our DFT code, 3 runs (123 atoms): 517 to 1,172 s each on 16 vCPUs (AMD EPYC, Intel Xeon)."]}